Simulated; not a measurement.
{"formula": "InAl3(BO3)4", "space_group": "R32", "property": "band gap", "method": {"name": "HSE06, without phonons or spin–orbit coupling, but for the values that name the coupling", "program": "dft"}, "notes": ["HSE06's band edges were sought on its k-mesh, at points where the ground state's bands lie at or near their edges, and where its own levels pointed to a narrower gap. So a place that symmetry doesn't fix is usually taken from those bands, and is only rough.", "Coordinates of k are in the reciprocal axes of the conventional cell."], "structure": {"cell": {"a": 9.249, "c": 7.129}, "sites": [["In", "3a", 0, 0, 0], ["Al", "9d", 0.556, 0, 0], ["B", "3b", 0, 0, 0.5], ["B", "9e", 0.446, 0, 0.5], ["O", "9e", 0.5932, 0, 0.5], ["O", "9e", 0.8513, 0, 0.5], ["O", "18f", 0.0324, 0.2145, 0.1828]], "relaxed_in": "r²SCAN", "starting_structure": "a calculated one from the Alexandria database"}, "values": {"band_gap_eV": 4.87, "gap_type": "indirect", "valence_top_at": "near k = (0.36, 0.29, 0.5)", "conduction_bottom_at": "Γ", "least_direct_gap_eV": 4.95, "least_direct_gap_at": "Γ", "band_gap_with_spin_orbit_eV": 4.87}, "ground_state": {"method": "r²SCAN", "program": "dft", "energy_above_hull_meV_per_atom": 10, "band_gap_eV": 3.69, "magnetic_order": "none"}, "notes_on_the_results": {"notes": ["Spin–orbit coupling doesn't change the gap in r²SCAN on this structure, and so is taken not to change HSE06's."], "on_the_method": {"known_error": "In our tests on crystals other than halides to which it gave 4 to 6 eV, HSE06 missed 14 measured band gaps by 0.4 eV on average, nearly always too narrow, and 28 edges of absorption by as much, either way."}}, "run_times": {"this_property": ["HSE06 single point with band energies (20 atoms, 28 k-points, bands at 3 k-points): 22 s on 16 vCPUs (AMD EPYC).", "r²SCAN+SOC single point with band energies (20 atoms, 4×4×4 k-mesh, with a search for the band edges over many further k-points): 23 s on 16 vCPUs (AMD EPYC).", "Together these used 12 vCPU-minutes.", "Of these, the runs added for a study of the band edges with spin–orbit coupling (methods run: r²SCAN+SOC) used 6.1 vCPU-minutes.", "A calculation may also rest on runs that weren't added for it."]}}